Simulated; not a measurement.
{"material": "amorphous Ge₂₄Ga₁₉Te₅₇", "family": "selector and phase-change alloys", "design": {"base": "Te", "second": "Ge", "second_percent": 24, "third": "Ga", "third_percent": 19, "fourth": null, "fourth_percent": 0}, "nominal_atomic_percent": {"Ga": 19.0, "Ge": 24.0, "Te": 57.0}, "method": "One cell of this glass, which learned potentials quenched from the melt and DFT then relaxed. One cell's values scatter about the glass's. The melts were cooled under a load, which was chosen to bring six trial glasses near their measured densities. So fast a quench leaves more disorder than a real glass has, and the composition may really crystallise or unmix. VASP then calculated the cells in r²SCAN+rVV10 at one k-point, without spin. A cell counts as relaxed if no force is over 0.15 eV/Å. A learned potential proposes how the ions follow a strain or a field, and directions in which it slides are pinned. That can leave one cell's modulus a fifth too high. The moduli are Voigt's averages, an upper bound. Neighbours are counted within 0.4 Å of the sum of their covalent radii but not across four-membered rings, and their means are over the atoms. The mean bond length averages each kind of bond's median. The formation energy is from the elements' crystals and molecules, whose runs had their own cutoff and k-meshes, with no correction. The electrons' responses are plain r²SCAN's. The spectrum is of independent electrons on a finer mesh, with the empty bands raised by HSE06's shift. Tauc's line is fitted where α is 100,000 to 400,000 per cm. The index is at 1550 nm, from that spectrum alone. The index leaves out the defects' absorption, below the Tauc gap or under 0.25 eV in r²SCAN. A nearly gapless cell's index can be a fifth from the others'.", "check_against_measurements": {"summary": "Against measurements on chalcogenide films and glasses, this method's mean error, and its root-mean-square error in a change, were: density 3% low and 4% (32 cases, and 1 with no value); Young's modulus 14% low and 20% (32 cases); index 7% high and 11% (18 cases); dielectric constant κ 4% high and 24% (8 cases, and 2 with no value); Tauc gap 22% low and 29% (27 cases). Over amorphous materials of all sorts, they were 1% high and 2% for 50 bond lengths, and 1% high and 13% for 53 coordination numbers. Between like materials the Tauc gap did no better than predicting no change. There were too few cases to judge dielectric constant κ. No formation energy or thermal conductivity was compared.", "properties": {"density": {"bar": "met", "least_change_taken_as_resolved": "10%"}, "Young's modulus": {"bar": "missed, with an error in a change of 20%, against a bar of 13% and 44% for predicting no change", "least_change_taken_as_resolved": "22%"}, "refractive index": {"bar": "missed, with an error in a change of 11%, against a bar of 3.5% and 22% for predicting no change", "least_change_taken_as_resolved": "13%"}, "mean bond length": {"bar": "missed, with an error in a change of 2.7% among films, against a bar of 2% and 22% for predicting no change", "least_change_taken_as_resolved": "4%"}, "mean coordination number": {"bar": "missed, with an error in a change of 13% (15% among films), against a bar of 10% and 69% for predicting no change", "least_change_taken_as_resolved": "17%"}}, "failed": {"Tauc gap, between like materials": "an error in a change of 29%, against a bar of 9% and 24% for predicting no change"}}, "atoms_in_the_cell": {"Ga": 20, "Ge": 25, "Te": 59}, "density_g_per_cm3": 5.284, "youngs_modulus_gpa": 25.626, "mean_coordination": 3.115, "mean_bond_length_angstrom": 2.674, "formation_energy_ev_per_atom": -0.115, "static_dielectric_constant": 18.043, "refractive_index": 3.762, "tauc_gap_ev": 0.735, "bulk_modulus_gpa": 18.996, "shear_modulus_gpa": 10.048, "electronic_dielectric_constant": 12.356, "hse06_gap_between_levels_at_gamma_ev": 0.885, "failures": [], "structure_from_the_learned_potential": {"cubic_cell_side_angstrom": 14.988, "positions_angstrom": {"Ga": [[7.208, 4.974, 3.487], [3.415, 9.826, 9.313], [10.141, 5.964, 0.572], [12.12, 12.117, 9.471], [8.558, 14.257, 14.57], [0.345, 14.013, 0.093], [3.411, 14.093, 2.692], [13.882, 6.531, 1.309], [14.49, 7.372, 5.162], [4.037, 14.731, 13.981], [11.37, 0.597, 8.924], [3.257, 12.009, 5.497], [1.073, 2.303, 0.487], [0.082, 10.485, 7.652], [10.586, 8.833, 10.46], [4.797, 10.019, 2.406], [11.642, 8.36, 2.695], [0.899, 14.488, 8.134], [7.125, 8.824, 10.255], [5.069, 4.651, 11.33]], "Ge": [[10.185, 5.055, 8.974], [7.377, 1.294, 3.77], [4.831, 3.441, 6.002], [11.455, 0.314, 4.295], [9.156, 14.442, 3.734], [4.684, 7.694, 5.415], [1.148, 3.997, 7.217], [1.691, 1.975, 11.58], [8.464, 1.476, 11.039], [7.854, 8.444, 1.322], [4.842, 0.585, 9.037], [8.029, 8.998, 3.731], [12.727, 4.355, 5.812], [0.266, 8.295, 10.546], [8.138, 1.262, 6.283], [4.215, 8.379, 12.62], [0.61, 7.974, 13.035], [12.168, 1.066, 0.955], [10.218, 2.174, 14.813], [12.118, 13.601, 1.593], [1.467, 5.688, 13.436], [13.914, 6.436, 8.69], [8.408, 5.641, 10.714], [8.117, 14.068, 7.521], [3.834, 1.244, 6.767]], "Te": [[1.117, 0.363, 2.347], [7.755, 1.535, 0.65], [2.807, 7.435, 10.304], [14.293, 8.7, 2.853], [7.195, 12.695, 13.048], [4.129, 5.664, 13.6], [9.183, 3.334, 3.697], [12.974, 13.206, 4.009], [3.883, 7.64, 2.942], [5.852, 14.869, 12.064], [13.631, 14.412, 9.65], [13.535, 12.126, 0.086], [3.636, 5.672, 6.806], [2.337, 9.382, 14.287], [7.07, 3.358, 7.429], [7.489, 5.869, 0.945], [7.439, 3.763, 12.333], [3.484, 3.157, 9.909], [10.844, 1.632, 6.548], [11.907, 6.485, 10.492], [11.97, 10.693, 11.65], [8.674, 7.84, 12.23], [5.928, 13.015, 8.35], [6.159, 6.379, 9.526], [9.747, 13.599, 9.606], [1.329, 8.459, 6.606], [10.39, 9.675, 4.475], [10.301, 0.381, 12.88], [4.659, 14.307, 5.068], [0.261, 4.867, 4.723], [4.942, 3.685, 3.419], [1.076, 10.89, 10.084], [8.948, 9.363, 8.495], [6.565, 11.07, 4.014], [12.256, 6.996, 6.529], [13.227, 7.619, 14.039], [12.502, 10.6, 7.42], [11.108, 4.392, 13.752], [13.676, 3.647, 8.323], [10.852, 2.776, 10.4], [11.734, 5.7, 2.688], [4.698, 10.214, 6.933], [9.589, 12.78, 1.628], [10.33, 8.709, 0.337], [1.07, 4.956, 1.045], [0.157, 4.279, 11.781], [7.348, 6.973, 5.302], [5.414, 14.285, 1.144], [2.732, 14.176, 9.907], [5.328, 10.605, 10.96], [1.24, 1.41, 6.262], [9.385, 12.721, 5.717], [12.86, 2.229, 3.139], [14.036, 1.243, 14.082], [6.11, 9.869, 0.085], [2.635, 11.518, 2.913], [3.194, 2.26, 13.916], [0.809, 12.609, 6.242], [2.155, 13.043, 13.576]]}}, "structure_relaxed_by_dft": {"cubic_cell_side_angstrom": 15.0, "positions_angstrom": {"Ga": [[7.294, 4.907, 3.392], [3.353, 10.103, 9.565], [10.176, 5.993, 0.591], [12.124, 12.173, 9.561], [8.622, 14.201, 14.62], [0.268, 14.039, 0.018], [3.349, 14.089, 2.638], [13.911, 6.495, 1.244], [14.602, 7.487, 5.152], [3.988, 14.588, 13.865], [11.385, 0.613, 8.971], [3.16, 12.198, 5.581], [1.011, 2.264, 0.413], [0.059, 10.59, 7.753], [10.573, 8.837, 10.495], [4.741, 9.815, 2.522], [11.715, 8.396, 2.706], [0.853, 14.666, 8.223], [7.062, 8.912, 10.367], [5.072, 4.652, 11.292]], "Ge": [[10.195, 5.025, 8.926], [7.398, 1.273, 3.554], [4.933, 3.427, 5.916], [11.559, 0.252, 4.331], [9.224, 14.473, 3.699], [4.771, 7.747, 5.373], [1.06, 4.386, 7.405], [1.728, 1.868, 11.515], [8.459, 1.45, 11.091], [7.928, 8.494, 1.373], [4.805, 0.732, 8.938], [8.077, 8.883, 3.816], [12.738, 4.453, 5.713], [0.276, 8.316, 10.489], [8.194, 1.255, 6.17], [4.383, 8.277, 12.668], [0.637, 7.958, 12.984], [12.103, 1.112, 0.992], [10.02, 2.259, 0.043], [12.108, 13.614, 1.564], [1.439, 5.627, 13.325], [13.971, 6.355, 8.686], [8.422, 5.642, 10.711], [8.184, 14.092, 7.471], [3.805, 1.342, 6.701]], "Te": [[1.054, 0.335, 2.306], [7.408, 1.316, 0.615], [2.863, 7.58, 10.253], [14.373, 8.709, 2.771], [7.309, 12.608, 13.116], [4.076, 5.549, 13.559], [9.263, 3.228, 3.497], [13.052, 13.143, 3.934], [3.918, 7.382, 2.886], [5.885, 14.688, 12.039], [13.642, 14.482, 9.806], [13.524, 12.115, 0.068], [3.814, 5.592, 6.766], [2.451, 9.22, 14.294], [7.165, 3.334, 7.385], [7.529, 5.928, 0.923], [7.417, 3.758, 12.321], [3.518, 3.124, 9.848], [10.91, 1.615, 6.565], [11.912, 6.477, 10.453], [11.988, 10.68, 11.7], [8.667, 7.835, 12.27], [5.905, 13.126, 8.285], [6.159, 6.432, 9.561], [9.77, 13.631, 9.651], [1.398, 8.633, 6.645], [10.422, 9.682, 4.498], [10.274, 0.481, 13.015], [4.582, 14.404, 5.007], [0.348, 4.973, 4.757], [5.022, 3.591, 3.326], [0.934, 10.992, 10.235], [8.886, 9.428, 8.576], [6.517, 10.886, 4.14], [12.372, 7.087, 6.524], [13.259, 7.58, 13.979], [12.493, 10.689, 7.484], [11.033, 4.379, 13.798], [13.504, 3.592, 8.211], [10.817, 2.778, 10.414], [11.783, 5.723, 2.702], [4.616, 10.663, 7.227], [9.607, 12.73, 1.648], [10.418, 8.714, 0.344], [1.088, 4.93, 0.964], [0.166, 4.175, 11.652], [7.426, 6.761, 5.298], [5.358, 13.962, 1.024], [2.815, 14.211, 9.841], [5.322, 10.717, 11.155], [1.205, 1.692, 6.471], [9.394, 12.711, 5.658], [12.956, 2.195, 3.185], [13.955, 1.266, 14.053], [6.072, 9.812, 0.192], [2.626, 11.502, 3.036], [3.186, 2.111, 13.914], [0.713, 12.792, 6.343], [2.038, 12.973, 13.541]]}}, "run_times": ["melt and quench on a learned NEP in LAMMPS, and an anneal on PET-MAD-S 1.6, 6 runs (96 to 104 atoms): 678 to 1,009 s each on 4 vCPUs (AMD EPYC, Intel Xeon).", "r²SCAN+rVV10 relaxation in VASP, 6 runs (96 to 104 atoms): 379 to 1,520 s each on 16 vCPUs (AMD EPYC, Intel Xeon).", "r²SCAN response to a field in VASP, 3 runs (96 to 104 atoms): 2,020 to 2,859 s each on 16 vCPUs (AMD EPYC, Intel Xeon).", "r²SCAN+rVV10 force constants in VASP, 3 runs (96 to 104 atoms): 439 to 705 s each on 16 vCPUs (Intel Xeon).", "r²SCAN+rVV10 elastic constants in VASP, 6 runs (96 to 104 atoms): 758 to 1,542 s each on 16 vCPUs (AMD EPYC, Intel Xeon).", "HSE06 levels in VASP, 4 runs (96 to 104 atoms): 132 to 286 s each on 16 vCPUs (AMD EPYC, Intel Xeon).", "r²SCAN optical spectrum in VASP, 4 runs (96 to 104 atoms): 340 to 759 s each on 16 vCPUs (AMD EPYC, Intel Xeon).", "r²SCAN response to a field in VASP, with no result: 141 s on 16 vCPUs (AMD EPYC)."]}